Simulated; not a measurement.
{"formula": "Sc2Mg3Au2Zn", "space_group": "P-4m2", "property": "Bader charges", "method": {"name": "r²SCAN, with Bader's analysis of the density", "program": "our DFT code", "known_error": "In our tests on over 100 crystals, our DFT code's and VASP's mean charges of an element differed by 0.01 e in the median, and by about 0.3 e at most, in perchlorates, where our DFT code's match a calculation with all the electrons."}, "notes": ["Sites are numbered by element in the order of the structure's list, and are given only where an element's atoms differ by 0.05 e or more.", "A Bader charge is not an oxidation state: in a salt it's usually smaller, and in an alloy it also counts how the atoms share the space.", "Our own script averages the atoms' charges, and gives any maximum of the density on a bond between two like atoms of a non-metal or metalloid to those atoms.", "Electrons between the atoms, as in an electride, count as an atom's unless the density has a maximum there.", "The values leave out spin–orbit coupling."], "values": {"mean_charges_e": {"Sc": 1.47, "Mg": 1.4, "Au": -3.09, "Zn": -0.97}, "charges_of_unlike_sites_e": {"Mg1": 1.12, "Mg2": 1.54, "Au1": -3.26, "Au2": -2.92}, "mean_basin_volumes_Å3": {"Sc": 12.1, "Mg": 7.4, "Au": 39.8, "Zn": 22.7}}, "structure": {"cell": {"a": 4.69, "c": 6.752}, "sites": [["Sc", "2g", 0, 0.5, 0.2637], ["Mg", "1a", 0, 0, 0], ["Mg", "2g", 0, 0.5, 0.7426], ["Au", "1b", 0.5, 0.5, 0], ["Au", "1d", 0, 0, 0.5], ["Zn", "1c", 0.5, 0.5, 0.5]], "relaxed_in": "r²SCAN", "starting_structure": "a calculated one from the Open Quantum Materials Database"}, "ground_state": {"method": "r²SCAN", "program": "our DFT code", "energy_above_hull_meV_per_atom": 49, "magnetic_order": "none"}, "run_times": {"this_property": ["Our DFT code, r²SCAN single point with Bader charges (8 atoms, 576 k-points): 33 s on 4 vCPUs (AMD EPYC)."]}}